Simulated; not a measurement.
{"formula": "AlSb", "crystal": "AlSb", "space_group": "F-43m", "property": "how much a point defect lowers the lattice thermal conductivity", "of": {"defect": "Te on Sb's site", "site": "4c (0.25, 0.25, 0.25)", "charge": 1, "unpaired_electrons": 0, "guest's_distance_from_that_site_in_r²SCAN_Å": 0.0, "masses_amu": {"Te": 127.6, "Sb": 121.8}, "1e20_per_cm3_as_percent_of_the_atoms": 0.3}, "series": ["Defects on Sb's site in AlSb, at a charge of +1, as scatterers of heat", "Te on Sb's site in AlSb, at each charge, as a scatterer of heat", "Te on Sb's site in different crystals, at a charge of +1, as a scatterer of heat"], "method": {"programs": "VASP 6.6.1 for the forces, phono3py 4.13 for three-phonon scattering and the Boltzmann equation, FourPhonon 1.3 for four-phonon scattering, and our own scripts for the sum over the three lowest branches, isotope scattering (by Tamura's formula), relaxations, force constants and T-matrix", "steps": ["The defect's spin and starting structure were taken from a separate search of ours in VASP, among several structures. By that search's energies in r²SCAN+rVV10, set against HSE06's band edges, this is its stable charge for Fermi levels from 0 to 1.71 eV above the valence-band top, in a gap of 1.76 eV.", "It was relaxed in r²SCAN in supercells of 64 and 216 sites, and from r²SCAN's structure in HSE06 and in PBEsol in 64, each at that method's own lattice constants, in a uniform background charge. Since one k-point can distort a defect in the small supercell, r²SCAN relaxed it there with 4 symmetric ones, and the force that one alone then leaves was taken out of the other two methods' relaxations. Its distances and stretching constants are given for the large supercell in r²SCAN, and for the small one in the other two.", "In each of those, force constants were calculated for the guest and its first neighbours, and for any far-moved or spin-bearing atoms and their neighbours, by moves of ±0.02 Å, with symmetry used for equivalent atoms. In r²SCAN's small supercell that was done for the nearest 17 atoms, out to about the second neighbours, and every method takes the outer ones' part from there. HSE06 and PBEsol take the change from the small supercell to the large one from r²SCAN. Further out, to about 12 Å, the change in the force constants comes from the defect's strain and the pure crystal's third-order constants.", "Each phonon's rate of scattering is the T-matrix's, which holds to all orders for one defect in an endless crystal (after Mingo and others, 2010). It's averaged over the defect's orientations, multiplied by the concentration, and added to the phonon's other rates. A rate that is given for a frequency is a weighted mean over the phonons within about 12% of it, each scaled to it as the fourth power (or within about 20% and as the square, for the pure crystal's). So near a sharp resonance it can be far from the rate at that very frequency. Mass and bonds interfere, so their separate parts don't add up to the whole. A resonance here is a frequency at which one scattering channel's phase shift rises through an odd multiple of π/2, where that channel scatters as strongly as it can. It may be sharp or very broad, and is counted only if the shift goes on by at least 0.1π before it falls back. The shifts are found with the crystal's spectrum smoothed over about 0.2% of its highest frequency, so a resonance that needs a sharper feature of that spectrum, such as a flat band's edge, isn't counted. In 200 tests on coarser grids of frequencies and wavevectors, 96% gave the same result within 3%. In the others the lowest resonance moved by up to 60%, or was found on only one grid.", "The pure crystal was relaxed in each method, at 0 K and with no thermal expansion. HSE06's was relaxed in r²SCAN with the hybrid's change in the forces and stress added, as found in a supercell of 64 atoms.", "Its harmonic force constants come from moving each atom by ±0.02 Å, in r²SCAN in a supercell of 216 atoms. HSE06's and PBEsol's are those, plus the method's own difference from r²SCAN in 64 atoms. Each supercell has one k-point, away from Γ, and a cutoff of 420 eV. The dipoles' long-range part has VASP's Born charges in PBEsol, and the electronic permittivity in r²SCAN from our DFT code. It's multiplied by 1.05 in HSE06 and 0.91 in PBEsol, as fitted to their distant force constants.", "Its third- and fourth-order constants were fitted to the forces in small, randomly shaken supercells, in r²SCAN and in PBEsol. HSE06 has no fit of its own. It takes r²SCAN's, with the third order multiplied by 1.04, the ratio of the two methods' cubic forces in one shaken supercell.", "The conductivity is the lattice's alone, with three-phonon, four-phonon and natural isotope scattering, and is a mean over directions unless one is named. Relaxation times were summed over a mesh of 29,791 wavevectors, except in the three lowest branches, which our own script summed over 6,000 distinct ones that crowd towards Γ. There the three- and four-phonon rates are interpolated, with the three-phonon ones near Γ calculated on meshes two and four times as fine. For longer waves than were calculated, both are taken to fall as the square of the frequency. What the full solution of the Boltzmann equation adds to the relaxation times' result was taken from a mesh of 9,261 wavevectors, and the tunnelling between branches was added."], "known_error": "This method missed our pass mark against measurements at 300 K. For 11 impurities that give few free carriers, r²SCAN's added thermal resistivity is typically off by a factor of 1.6, either way, where the mark was 1.5. The worst three are off by 2.5 to 3, and the conductivity itself typically by 22%. Of 21 pairs of their samples that differ clearly, 15 are in the right order. A twelfth impurity gave no result. It's much worse for dopants that give free carriers. For five in Si, 3C-SiC and GaN, the measured added resistivity is typically four times r²SCAN's, and can be far more, probably because the carriers' own scattering is left out. So these values aren't those of a crystal with that many free carriers. The change in the force constants is cut off beyond the nearest atoms, in every method alike. Against r²SCAN's own forces for a frozen sound wave, on ten dopants, that put the bonds' part of the scattering off by about 10% in the middle of the acoustic band, and by a typical factor of 1.5 (2.7 at worst) at the lowest frequencies tested, either way. Against published calculations of 12 defects, r²SCAN's added resistivity is within 40% for nine. For three shallow dopants it's about two to four times smaller than theirs, which we haven't explained."}, "results": {"r²SCAN": {"mean_conductivity_at_300_K_without_free_carriers_W_per_m_K": {"pure": 62.6, "1e17 per cm³": 62.6, "1e18 per cm³": 62.5, "1e19 per cm³": 61.4, "1e20 per cm³": 53.9, "1e21 per cm³": 32.7}, "defects_per_cm3_that_lower_it_by": {"a tenth": 6.5e+19, "half": "over 1e21"}, "with_1e20_defects_per_cm3": {"fall_at_300_K_percent": 14, "added_thermal_resistivity_at_300_K_m_K_per_kW": 2.6, "conductivity_at_300_K_with_part_of_the_scattering_W_per_m_K": {"the change of mass alone": 62.0, "the change of the bonds alone": 54.2}, "other_conductivities_W_per_m_K": {"at 200 K": {"pure": 104, "with_defects": 83.7}, "at 400 K": {"pure": 42.9, "with_defects": 38.6}, "at 600 K": {"pure": 25.1, "with_defects": 23.6}, "with boundaries that limit free paths to 20 nm, at 300 K": {"pure": 6.33, "with_defects": 5.76}, "with boundaries that limit free paths to 100 nm, at 300 K": {"pure": 17.9, "with_defects": 16.0}, "with boundaries that limit free paths to 1000 nm, at 300 K": {"pure": 42.6, "with_defects": 36.7}}, "below_which_half_of_the_heat_is_carried_by_relaxation_times_at_300_K": {"frequency_THz": {"pure": 1.9}, "free_path_nm": {"pure": 350}}, "mean_scattering_rates_of_phonons_at_300_K_per_ns": {"0.5 THz": {"by_the_defects": 0.002, "by_their_mass_alone": 0.00016, "by_their_bonds_alone": 0.0019, "in_the_pure_crystal": 1.5}, "1 THz": {"by_the_defects": 0.041, "by_their_mass_alone": 0.0034, "by_their_bonds_alone": 0.037, "in_the_pure_crystal": 2.8}, "1.5 THz": {"by_the_defects": 0.63, "by_their_mass_alone": 0.038, "by_their_bonds_alone": 0.64, "in_the_pure_crystal": 8.6}, "2 THz": {"by_the_defects": 3.0, "by_their_mass_alone": 0.21, "by_their_bonds_alone": 3.6, "in_the_pure_crystal": 19}, "3 THz": {"by_the_defects": 2.4, "by_their_mass_alone": 0.27, "by_their_bonds_alone": 2.9, "in_the_pure_crystal": 14}}}, "lowest_resonance": "none up to 3.7 THz, below which over 90% of the pure crystal's heat is carried", "the_guest's_neighbours": [{"to": "4 Al", "distance_Å": 2.77, "stretching_constant_eV_per_Å2": 2.7}], "Sb's_neighbours_in_the_pure_crystal": [{"to": "4 Al", "distance_Å": 2.68, "stretching_constant_eV_per_Å2": 5.0}], "principal_stiffnesses_against_moving_that_atom_alone_eV_per_Å2": {"Te": [6.4, 6.4, 6.4], "Sb in the pure crystal": [9.1, 9.1, 9.1]}}, "PBEsol": {"mean_conductivity_at_300_K_without_free_carriers_W_per_m_K": {"pure": 40.7, "1e17 per cm³": 40.7, "1e18 per cm³": 40.6, "1e19 per cm³": 40.3, "1e20 per cm³": 37.5, "1e21 per cm³": 26.0}, "defects_per_cm3_that_lower_it_by": {"a tenth": 1.3e+20, "half": "over 1e21"}, "with_1e20_defects_per_cm3": {"fall_at_300_K_percent": 7.9, "added_thermal_resistivity_at_300_K_m_K_per_kW": 2.1, "conductivity_at_300_K_with_part_of_the_scattering_W_per_m_K": {"the change of mass alone": 40.5, "the change of the bonds alone": 37.5}, "other_conductivities_W_per_m_K": {"at 200 K": {"pure": 68.7, "with_defects": 60.5}, "at 400 K": {"pure": 28.0, "with_defects": 26.5}, "at 600 K": {"pure": 16.6, "with_defects": 16.1}, "with boundaries that limit free paths to 20 nm, at 300 K": {"pure": 5.02, "with_defects": 4.66}, "with boundaries that limit free paths to 100 nm, at 300 K": {"pure": 12.2, "with_defects": 11.2}, "with boundaries that limit free paths to 1000 nm, at 300 K": {"pure": 25.9, "with_defects": 23.6}}, "below_which_half_of_the_heat_is_carried_by_relaxation_times_at_300_K": {"frequency_THz": {"pure": 1.3}, "free_path_nm": {"pure": 400}}, "mean_scattering_rates_of_phonons_at_300_K_per_ns": {"0.5 THz": {"by_the_defects": 0.0024, "by_their_mass_alone": 0.0002, "by_their_bonds_alone": 0.0021, "in_the_pure_crystal": 1.7}, "1 THz": {"by_the_defects": 0.057, "by_their_mass_alone": 0.0046, "by_their_bonds_alone": 0.05, "in_the_pure_crystal": 3.1}, "1.5 THz": {"by_the_defects": 1.5, "by_their_mass_alone": 0.075, "by_their_bonds_alone": 1.6, "in_the_pure_crystal": 17}, "2 THz": {"by_the_defects": 6.6, "by_their_mass_alone": 0.24, "by_their_bonds_alone": 8.0, "in_the_pure_crystal": 35}, "3 THz": {"by_the_defects": 3.1, "by_their_mass_alone": 0.12, "by_their_bonds_alone": 3.1, "in_the_pure_crystal": 35}}}, "lowest_resonance": "none up to 3.3 THz, below which over 90% of the pure crystal's heat is carried", "the_guest's_neighbours": [{"to": "4 Al", "distance_Å": 2.76, "stretching_constant_eV_per_Å2": 2.9}], "Sb's_neighbours_in_the_pure_crystal": [{"to": "4 Al", "distance_Å": 2.67, "stretching_constant_eV_per_Å2": 5.0}], "principal_stiffnesses_against_moving_that_atom_alone_eV_per_Å2": {"Te": [6.2, 6.2, 6.2], "Sb in the pure crystal": [8.7, 8.7, 8.7]}}}, "structure": {"host": {"cell_in_Å": {"r²SCAN": {"a": 6.184}, "PBEsol": {"a": 6.169}}, "sites_in_r²SCAN": [["Al", "4a", 0.0, 0.0, 0.0], ["Sb", "4c", 0.25, 0.25, 0.25]], "starting_structure": "a measured one from the Crystallography Open Database"}, "the_guest's_place_in_r²SCAN_as_fractions_of_the_cell": [0.25, 0.25, 0.25], "nearby_atoms_in_r²SCAN_in_Å_from_the_guest_with_x_along_a_and_y_in_the_plane_of_a_and_b": [["Te", 0.0, 0.0, 0.0], ["Al", -1.6, -1.6, -1.6], ["Al", 1.6, 1.6, -1.6], ["Al", 1.6, -1.6, 1.6], ["Al", -1.6, 1.6, 1.6], ["Sb", -3.09, 0.02, -3.09], ["Sb", 3.09, 3.1, 0.02], ["Sb", -3.1, -3.1, 0.02], ["Sb", -0.02, 3.1, -3.1], ["Sb", 3.09, 0.02, 3.1], ["Sb", -0.02, -3.09, 3.1], ["Sb", 3.09, -3.1, -0.02], ["Sb", 0.02, -3.1, -3.1], ["Sb", 3.09, -0.02, -3.1], ["Sb", -3.1, 3.09, -0.02], ["Sb", -3.1, -0.02, 3.1], ["Sb", 0.02, 3.1, 3.1]]}, "notes": {"on all the methods": ["These values are for this defect alone, spread at random, with no clusters or precipitates. The higher concentrations may be far more than the crystal can dissolve.", "A charged defect comes with free carriers or with other defects that balance its charge, and their own scattering is left out, as is any heat that carriers conduct. For a shallow dopant, the free carriers can scatter more than the dopant does.", "The charge's pull on the ions is included only within the supercell. In 16 tests in r²SCAN, carrying it on to 11 Å by Coulomb's law typically raised the added resistivity by about 10% (from −4 to +21%), so it's probably a little low here, unless other charges screen that pull. The rates at the lowest frequencies typically rose by half, and at most nearly threefold, while some others fell. In 56 more tests it moved the lowest resonance by over 10% in about a tenth, and at most by a factor of two.", "Spin–orbit coupling is left out.", "In r²SCAN, the added resistivity at 1e20 per cm³ changes by 0.55% without the finest mesh of wavevectors, by relaxation times, and by 12% if the second neighbours' own force constants come from the strain alone.", "The pure crystal's own force constants and scattering rates were calculated once beforehand, in 218 core-hours, which the runs below leave out.", "VASP prints its BRMIX warning once in a charged cell's first, rough run, since that starts from neutral atoms' density. That one is harmless."], "on PBEsol": ["Left free, it lost some of the symmetry of r²SCAN's structure in the small supercell, but gained only 2 meV by that. The single k-point lacks that symmetry too and is the likely cause, so it was relaxed again with the symmetry held, and that is the structure used."]}, "run_times": ["r²SCAN relaxation in VASP, 4 runs (64 to 216 atoms): 518 to 1,647 s each on 32 vCPUs (AMD EPYC, Intel Xeon).", "r²SCAN relaxation in VASP (64 atoms): 102 s on 16 vCPUs (AMD EPYC).", "r²SCAN force constants in VASP (64 atoms): 883 s on 16 vCPUs (Intel Xeon).", "the change in the force constants, and the supercell's stability, 4 runs: 1 to 2 s each on 4 vCPUs (AMD EPYC, Intel Xeon).", "r²SCAN force constants in VASP, 2 runs (216 atoms): 1,535 to 1,820 s each on 32 vCPUs (AMD EPYC).", "the T-matrix, and the Boltzmann equation in phono3py, 3 runs: 269 to 566 s each on 16 vCPUs (AMD EPYC, Intel Xeon).", "the scattering's phase shifts, for any resonances, 3 runs: 95 to 97 s each on 16 vCPUs (AMD EPYC).", "HSE06 relaxation in VASP (64 atoms): 590 s on 16 vCPUs (AMD EPYC).", "HSE06 force constants in VASP (64 atoms): 1,172 s on 16 vCPUs (AMD EPYC).", "PBEsol relaxation in VASP, 3 runs (64 atoms): 85 to 362 s each on 16 vCPUs (AMD EPYC).", "PBEsol force constants in VASP (64 atoms): 230 s on 16 vCPUs (AMD EPYC)."]}